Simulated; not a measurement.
{"series": "Ions by the loss of I from SnH₄₋ₙIₙ, in the gas", "what_changes": "the number of H ligands that I replaces, n", "about": "These values are gathered from the members' own records, and the series may have further members that aren't given here. A pair of members is compared in the methods that have both. The methods disagree on it if two put it in opposite orders, each by more than any stated margin, and it's otherwise too close to tell if one is within that margin. Signs are counted likewise. A percentage is null where the mean size is within the margin. Agreement between methods doesn't show that they're right.", "quantities": [{"quantity": "the threshold at 0 K of dissociative attachment, with the electron on what is lost, in eV", "methods_and_checks": ["A threshold is the least energy that an electron has to bring for the parts at rest, with no barrier or resonance calculated, and a negative one means that the step gives out energy. Single points in PySCF, in a triple-zeta basis with diffuse functions (quadruple zeta for CCSD(T)), on ωB97X-D3(BJ) structures, with a shared spin–orbit shift and, unless the value is vertical, zero-point energy. A member may never have been made. Each ion has the lowest form that any start reached. Other isomers weren't searched for, and may lie lower. Thresholds of attachment aren't checked against measurements."], "members": [{"member": "e⁻ + SnH3I → SnH3 + I⁻", "ωB97M-V": -0.24, "PBE0-D3(BJ)": -0.19, "r²SCAN-D4": -0.29, "B2GP-PLYP-D3(BJ)": -0.11, "CCSD(T)": -0.21}, {"member": "e⁻ + SnH2I2 → SnH2I + I⁻", "ωB97M-V": -0.36, "PBE0-D3(BJ)": -0.31, "r²SCAN-D4": -0.42, "B2GP-PLYP-D3(BJ)": -0.23, "CCSD(T)": -0.32}, {"member": "e⁻ + SnHI3 → SnHI2 + I⁻", "ωB97M-V": -0.52, "PBE0-D3(BJ)": -0.49, "r²SCAN-D4": -0.62, "B2GP-PLYP-D3(BJ)": -0.41, "CCSD(T)": -0.48}, {"member": "e⁻ + SnI4 → SnI3 + I⁻", "ωB97M-V": -0.72, "PBE0-D3(BJ)": -0.71, "r²SCAN-D4": -0.85, "B2GP-PLYP-D3(BJ)": -0.62, "CCSD(T)": -0.69}], "agreement": {"margin": 0.05, "all methods": {"on_each_member's_sign": {"agree": 4, "disagree": 0}, "on_each_pair's_order": {"agree": 6, "disagree": 0}}, "PBE0-D3(BJ) against ωB97M-V": {"on_each_member's_sign": {"agree": 4, "disagree": 0}, "on_each_pair's_order": {"agree": 6, "disagree": 0}, "mean_difference": 0.035, "mean_absolute_difference_as_percent_of_the_mean_size": 7.6, "mean_absolute_difference_in_changes_between_members_as_percent_of_their_mean_size": 8.7}, "r²SCAN-D4 against ωB97M-V": {"on_each_member's_sign": {"agree": 4, "disagree": 0}, "on_each_pair's_order": {"agree": 6, "disagree": 0}, "mean_difference": -0.085, "mean_absolute_difference_as_percent_of_the_mean_size": 18.5, "mean_absolute_difference_in_changes_between_members_as_percent_of_their_mean_size": 17.5}, "B2GP-PLYP-D3(BJ) against ωB97M-V": {"on_each_member's_sign": {"agree": 4, "disagree": 0}, "on_each_pair's_order": {"agree": 6, "disagree": 0}, "mean_difference": 0.117, "mean_absolute_difference_as_percent_of_the_mean_size": 25.5, "mean_absolute_difference_in_changes_between_members_as_percent_of_their_mean_size": 6.9}, "CCSD(T) against ωB97M-V": {"on_each_member's_sign": {"agree": 4, "disagree": 0}, "on_each_pair's_order": {"agree": 6, "disagree": 0}, "mean_difference": 0.035, "mean_absolute_difference_as_percent_of_the_mean_size": 7.6, "mean_absolute_difference_in_changes_between_members_as_percent_of_their_mean_size": 2.5}}}, {"quantity": "the threshold at 0 K of dissociative ionisation, in eV", "methods_and_checks": ["A threshold is the least energy that an electron has to bring for the parts at rest, with no barrier or resonance calculated, and a negative one means that the step gives out energy. Single points in PySCF, in a triple-zeta basis with diffuse functions (quadruple zeta for CCSD(T)), on ωB97X-D3(BJ) structures, with a shared spin–orbit shift and, unless the value is vertical, zero-point energy. A member may never have been made. Each ion has the lowest form that any start reached. Other isomers weren't searched for, and may lie lower. The check that follows covers only the members that are marked as within it. On 16 measured thresholds of dissociative ionisation (of halomethanes, three hydrides and three carbonyls), ωB97M-V is off by a mean of 0.25 eV (2.1%), which passes the limit of 3% that was set beforehand, as do its trends."], "members": [{"member": "e⁻ + SnH3I → SnH3⁺ + I + 2 e⁻", "ωB97M-V": 10.25, "PBE0-D3(BJ)": 10.41, "r²SCAN-D4": 10.46, "B2GP-PLYP-D3(BJ)": 10.36, "CCSD(T)": 10.34}, {"member": "e⁻ + SnH2I2 → SnH2I⁺ + I + 2 e⁻", "ωB97M-V": 10.12, "PBE0-D3(BJ)": 10.21, "r²SCAN-D4": 10.22, "B2GP-PLYP-D3(BJ)": 10.18, "CCSD(T)": 10.15}, {"member": "e⁻ + SnHI3 → SnHI2⁺ + I + 2 e⁻", "ωB97M-V": 10.03, "PBE0-D3(BJ)": 10.08, "r²SCAN-D4": 10.06, "B2GP-PLYP-D3(BJ)": 10.05, "CCSD(T)": 10.01}, {"member": "e⁻ + SnI4 → SnI3⁺ + I + 2 e⁻", "ωB97M-V": 9.94, "PBE0-D3(BJ)": 9.97, "r²SCAN-D4": 9.93, "B2GP-PLYP-D3(BJ)": 9.93, "CCSD(T)": 9.88}], "agreement": {"margin": 0.05, "all methods": {"on_each_member's_sign": {"agree": 4, "disagree": 0}, "on_each_pair's_order": {"agree": 6, "disagree": 0}}, "PBE0-D3(BJ) against ωB97M-V": {"on_each_member's_sign": {"agree": 4, "disagree": 0}, "on_each_pair's_order": {"agree": 6, "disagree": 0}, "mean_difference": 0.0825, "mean_absolute_difference_as_percent_of_the_mean_size": 0.8, "mean_absolute_difference_in_changes_between_members_as_percent_of_their_mean_size": 42.2}, "r²SCAN-D4 against ωB97M-V": {"on_each_member's_sign": {"agree": 4, "disagree": 0}, "on_each_pair's_order": {"agree": 6, "disagree": 0}, "mean_difference": 0.0825, "mean_absolute_difference_as_percent_of_the_mean_size": 0.9, "mean_absolute_difference_in_changes_between_members_as_percent_of_their_mean_size": 71.6}, "B2GP-PLYP-D3(BJ) against ωB97M-V": {"on_each_member's_sign": {"agree": 4, "disagree": 0}, "on_each_pair's_order": {"agree": 6, "disagree": 0}, "mean_difference": 0.045, "mean_absolute_difference_as_percent_of_the_mean_size": 0.5, "mean_absolute_difference_in_changes_between_members_as_percent_of_their_mean_size": 39.2}, "CCSD(T) against ωB97M-V": {"on_each_member's_sign": {"agree": 4, "disagree": 0}, "on_each_pair's_order": {"agree": 6, "disagree": 0}, "mean_difference": 0.01, "mean_absolute_difference_as_percent_of_the_mean_size": 0.5, "mean_absolute_difference_in_changes_between_members_as_percent_of_their_mean_size": 49.0}}}, {"quantity": "the threshold at 0 K of dissociative attachment, with the electron on what remains, in eV", "methods_and_checks": ["A threshold is the least energy that an electron has to bring for the parts at rest, with no barrier or resonance calculated, and a negative one means that the step gives out energy. Single points in PySCF, in a triple-zeta basis with diffuse functions (quadruple zeta for CCSD(T)), on ωB97X-D3(BJ) structures, with a shared spin–orbit shift and, unless the value is vertical, zero-point energy. A member may never have been made. Each ion has the lowest form that any start reached. Other isomers weren't searched for, and may lie lower. Thresholds of attachment aren't checked against measurements."], "members": [{"member": "e⁻ + SnH3I → SnH3⁻ + I", "ωB97M-V": 0.83, "PBE0-D3(BJ)": 0.95, "r²SCAN-D4": 0.87, "B2GP-PLYP-D3(BJ)": 0.98, "CCSD(T)": 0.84}, {"member": "e⁻ + SnH2I2 → SnH2I⁻ + I", "ωB97M-V": -0.11, "PBE0-D3(BJ)": 0.04, "r²SCAN-D4": -0.03, "B2GP-PLYP-D3(BJ)": 0.03, "CCSD(T)": -0.09}, {"member": "e⁻ + SnHI3 → SnHI2⁻ + I", "ωB97M-V": -0.95, "PBE0-D3(BJ)": -0.78, "r²SCAN-D4": -0.85, "B2GP-PLYP-D3(BJ)": -0.81, "CCSD(T)": -0.91}, {"member": "e⁻ + SnI4 → SnI3⁻ + I", "ωB97M-V": -1.71, "PBE0-D3(BJ)": -1.54, "r²SCAN-D4": -1.61, "B2GP-PLYP-D3(BJ)": -1.58, "CCSD(T)": -1.67}], "agreement": {"margin": 0.05, "all methods": {"on_each_member's_sign": {"agree": 3, "disagree": 0, "too_close_to_tell": 1}, "on_each_pair's_order": {"agree": 6, "disagree": 0}}, "PBE0-D3(BJ) against ωB97M-V": {"on_each_member's_sign": {"agree": 3, "disagree": 0, "too_close_to_tell": 1}, "on_each_pair's_order": {"agree": 6, "disagree": 0}, "mean_difference": 0.152, "mean_absolute_difference_as_percent_of_the_mean_size": 16.9, "mean_absolute_difference_in_changes_between_members_as_percent_of_their_mean_size": 2.0}, "r²SCAN-D4 against ωB97M-V": {"on_each_member's_sign": {"agree": 3, "disagree": 0, "too_close_to_tell": 1}, "on_each_pair's_order": {"agree": 6, "disagree": 0}, "mean_difference": 0.08, "mean_absolute_difference_as_percent_of_the_mean_size": 8.9, "mean_absolute_difference_in_changes_between_members_as_percent_of_their_mean_size": 2.4}, "B2GP-PLYP-D3(BJ) against ωB97M-V": {"on_each_member's_sign": {"agree": 3, "disagree": 0, "too_close_to_tell": 1}, "on_each_pair's_order": {"agree": 6, "disagree": 0}, "mean_difference": 0.14, "mean_absolute_difference_as_percent_of_the_mean_size": 15.6, "mean_absolute_difference_in_changes_between_members_as_percent_of_their_mean_size": 0.7}, "CCSD(T) against ωB97M-V": {"on_each_member's_sign": {"agree": 4, "disagree": 0}, "on_each_pair's_order": {"agree": 6, "disagree": 0}, "mean_difference": 0.0275, "mean_absolute_difference_as_percent_of_the_mean_size": 3.1, "mean_absolute_difference_in_changes_between_members_as_percent_of_their_mean_size": 1.3}}}]}